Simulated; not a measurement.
{"formula": "LiNO2·H2O", "space_group": "P2_1/c", "property": "lattice thermal conductivity", "of": {"temperature_K": 600}, "method": {"name": "the phonons' Boltzmann equation with three-phonon, four-phonon and isotope scattering, and wave-like tunnelling between branches, on forces from r²SCAN+rVV10", "program": "The DFT code, phono3py 4.13 and FourPhonon 1.3, with our own scripts for the force constants", "known_error": "In our tests near 300 K, some in PBEsol, crystals that were too anharmonic for this method or had imaginary modes came out at 0.3 to 4 times the measured value."}, "notes": ["An element's sites are numbered in the order in which the structure lists them.", "Wavevectors q are in the reciprocal axes of the conventional cell.", "The remaining notes are on the crystal's structure and ground state.", "The gap in r²SCAN+rVV10 is typically 20 to 30% too narrow, by our tests."], "caution": "Some of these results are doubtful; see the notes after them.", "structure": {"cell": {"a": 3.236, "b": 14.029, "c": 6.398, "beta": 109.63}, "sites": [["Li", "4e", 0.1178, 0.1652, 0.3577], ["N", "4e", 0.2474, 0.1395, 0.7703], ["H", "4e", 0.429, 0.5369, 0.2412], ["H", "4e", 0.5808, 0.6146, 0.434], ["O", "4e", 0.1035, 0.2174, 0.6776], ["O", "4e", 0.3148, 0.0782, 0.6438], ["O", "4e", 0.4654, 0.6058, 0.2717]], "relaxed_in": "r²SCAN+rVV10", "starting_structure": "a measured one from the Crystallography Open Database"}, "values": {"conductivity_W_per_m_K": null}, "ground_state": {"method": "r²SCAN+rVV10", "program": "dft", "energy_above_hull_meV_per_atom": 78, "magnetic_order": "none"}, "notes_on_the_results": {"notes": ["The conductivity isn't settled, since the calculation gives its phonons a mean width of 45.6% of their frequencies, counting none as over 100%, which is too wide for the method, whose limit is 8%. That width may be the method's error, since the crystal has stiff bonds, with phonons up to 3445 cm⁻¹, and where such bonds swing, as in a molecular ion, this method can overstate four-phonon scattering. Without four-phonon scattering, whose calculated rates are unsure once they are so high, the mean width would be 7.4%. The fitted force constants give no imaginary phonon.", "Much of the heat would pass by tunnelling between modes, which this method overestimates in a crystal of weakly bound layers, chains or molecules. The solution itself came to 2.13 W/(m K), as a mean over directions. That and the figures below may be far off, and count as no values. In our tests, crystals that were too anharmonic mostly came out at 0.4 to 0.9 times their measured conductivities, but CuI at 4 times. The force constants were fitted to the forces in 70 randomly displaced supercells, with Born charges found by perturbation theory with r²SCAN.", "By direction, the solution came to 0.83 W/(m K) along a, 2.95 along b and 2.48 along c, and its principal values are 0.82, 2.62 and 2.95. The lowest lies 4° from a. The lowest isn't settled, since much of it is tunnelling between modes, which this method overestimates across weakly bound layers or chains.", "The heat capacity is 3.17 MJ/(m³ K). In displacements as large as classical thermal motion's, the cubic forces are 26% of the harmonic ones. The strongest bonds set that figure, which says little of a loosely held atom. Over all the modes, most of which carry little heat, the phonons' widths are on average 45.6% of their frequencies, and would be 7.4% without four-phonon scattering. Four-phonon collisions make 58% of the scattering of those that carry the heat.", "Half of the heat is carried by phonons below 54 cm⁻¹, and nine tenths below 210, in a spectrum that reaches 3445 and whose widest gap runs from 1678 to 3294. Half is carried by free paths of over 1.5 nm, in modes that hold 0.96% of the heat capacity. Half is carried by phonons that are faster than 2.7 km/s, and half by those that live longer than 0.53 ps. These medians follow whichever modes still carry the heat, so more scattering can raise them.", "By frequency, in steps of 50 cm⁻¹ from zero, the shares of the heat are 42, 35, 7, 5, 5, 1, 0 and 1%, with 5% above 400. By branch, counted from the lowest at each wavevector, the first 6 carry 33, 18, 9, 6, 7 and 2%, and the other 78 together 25%.", "These are the 8 modes with the largest shares of the heat on this mesh of 165 wavevectors, each with its number of equivalent wavevectors, its frequency, speed and lifetime, and their joint share: branch 1 at q = (1/11, 0, 0), ×2, 14 cm⁻¹, 5.2 km/s, 4.3 ps, 13.0%; branch 1 at q = (1/11, 1/3, 0), ×4, 24 cm⁻¹, 3.4 km/s, 1.4 ps, 3.1%; branch 2 at q = (0, 1/3, 0), ×2, 19 cm⁻¹, 2.5 km/s, 4.0 ps, 2.4%; branch 2 at q = (1/11, 0, 0), ×2, 18 cm⁻¹, 2.0 km/s, 5.3 ps, 2.3%; branch 1 at q = (2/11, 0, 0), ×2, 33 cm⁻¹, 4.2 km/s, 1.3 ps, 1.8%; branch 2 at q = (1/11, 1/3, 0), ×4, 39 cm⁻¹, 3.0 km/s, 1.0 ps, 1.7%; branch 3 at q = (1/11, 0, 0), ×2, 41 cm⁻¹, 4.2 km/s, 0.84 ps, 1.7%; branch 1 at q = (2/11, 1/3, 0), ×4, 38 cm⁻¹, 3.5 km/s, 0.91 ps, 1.6%. The modes nearest Γ also stand for the longer waves that the mesh misses, so their shares, and those of the lowest frequencies, depend on the mesh. The four-phonon rates are sampled at random, so the lifetime and share of a mode that is scattered mostly that way can be far off.", "It would be 39% higher without four-phonon scattering, the same with one isotope of each element, and the same by relaxation times. Tunnelling between modes gives 86% of it, or 1.8 W/(m K), which is left out of the shares of the heat above. Our own correction for the longest sound waves, which phono3py's mesh samples poorly, gives 2% of the conductivity. In grains of 100 nm, whose walls scatter every phonon, it is 2.12 W/(m K), or 100% as much. That includes 1.8 W/(m K) of tunnelling, which was calculated again with the walls' scattering added to the modes' widths. Of the heat in those grains, tunnelling aside, half is carried below 58 cm⁻¹ and nine tenths below 213, and the lowest three branches carry 58%. Tunnelling isn't calculated again for the mean values without four-phonon scattering and with one isotope of each element, but is held at 1.8 W/(m K).", "By the fitted force constants, the lowest optical mode at Γ is 35 cm⁻¹, moving the atoms mostly along a, with 71% of its kinetic energy on O (28% on O1 and 24% on O3), 17% on N and 10% on Li; and the lowest mode of the waves that double the cell, at q = (0, 1/2, 0), is 21 cm⁻¹, moving the atoms mostly along a, with 69% of its kinetic energy on O (25% on O1 and 24% on O3), 18% on N and 10% on Li. Under 40 cm⁻¹ the fit can be off by tens of cm⁻¹, and can hide a weak instability. A mode can be low because its atoms are heavy, so these shares needn't show which atom is held most loosely.", "At 600 K its phonons are strongly damped. Heat then also shifts their frequencies, which is left out, and can change the value by a third or more. The widths and the four-phonon share may be too high, and the conductivity too low, since the crystal has stiff bonds, with phonons up to 3445 cm⁻¹, and where such bonds swing, as in a molecular ion, this method can overstate four-phonon scattering. Hydrogen's zero-point motion is large, and its effect on the force constants is left out. In our test, r²SCAN gave LiH 1.5 times its measured conductivity, and NaH 3 times a pressed pellet's.", "In its harmonic spectrum, by frozen waves, a mode at Γ or on the zone's boundary is too soft, beside the calculation's noise, to be sure of its frequency or that it's real.", "The remaining notes are on the crystal's structure and ground state.", "Its volume ends 7% smaller than in the measured structure from which it began. The calculation leaves out thermal and zero-point expansion."]}, "run_times": {"this_property": ["Drawing of randomly displaced supercells: 3 s on 4 vCPUs (AMD EPYC).", "r²SCAN+rVV10 single point, 74 runs: from 3 s (84 atoms, 4 k-points) to 21 s (140 atoms, 12 k-points) on 16 vCPUs, summing to 10 min.", "r²SCAN DFPT permittivity and Born charges with their ground state (28 atoms, 36 k-points, further k-points of its own for the field's response): 14 s on 16 vCPUs (AMD EPYC).", "phono3py and FourPhonon, phonon Boltzmann transport with three-phonon scattering and randomly sampled four-phonon processes, after a fit of force constants to given forces (28 atoms, 165 three-phonon q-points): 14 min on 16 vCPUs (AMD EPYC).", "Together these used 6.7 vCPU-hours."]}}